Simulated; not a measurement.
{"material": "amorphous SiO₂/largely crystalline HfO₂ with an oxide layer of 75% Ta and 25% Pr", "family": "dipole layers between amorphous silica and largely crystalline hafnia", "design": {"dopant": "Pr", "codopant": "Ta", "share": 75}, "added_cations_1e14_per_cm2": {"Pr": 1.81, "Ta": 5.44}, "method": "Learned potentials made this structure. NEP89 quenched the two films, and PET-MAD relaxed them, and then, with every mass set to 25 u, melted the middle of the stack at 5000 K, held it at 3200 K for 4.5 ps, cooled it to 1400 K in 9 ps and then to 100 K, and relaxed it. r²SCAN in our DFT code at 500 eV (PAW, Γ point, dipole correction) then relaxed it for up to 12 steps, towards 0.12 eV/Å. Atoms tagged 0 stayed where the potentials put them, and those tagged 2 moved as one body. The undoped stacks' and crystalline oxides' values were calculated beforehand in our DFT code, with the same PAW files. A threshold shift is the vacuum step of a blank, which is the same stack with a layer of HfO₂, less this stack's. The learned potential is poor for open 4f shells, so it melted La in place of Pr, and only the DFT relaxation tells the two apart. There Pr is trivalent, with its 4f electrons held in the core, so their levels are left out of the gap.", "check_against_measurements": "This method missed its check: for six elements, differences between mean shifts were 0.32 V off, where 0.25 was allowed and predicting no change gives 0.44. That supports a large change's direction, and not its size. The other quantities are unchecked. No measured shift was compared for Pr.", "limits": "There is no silicon channel, gate metal or fixed charge, and the layer was put at the interface by hand. The potentials have no explicit long-range electrostatics. PET-MAD's energies favour large dipoles more than r²SCAN's do, so it probably exaggerates differences between layers. The slab's free faces can set its gap. The melt's height is fixed by an assumed volume for each oxide, which the added thickness mostly repeats.", "note": "This is one small glass. Its step scatters from glass to glass by 0.6 to 1.2 V, depending on the layer, so only the mean of many is a prediction. A state's shares are as our DFT code divides it among the atoms, and another division would give other shares.", "caution": "Some of these results are doubtful; see the notes after them.", "zero_of_the_shifts": "The blank only adds HfO₂ to HfO₂, which should shift nothing, yet its vacuum step lies 0.26 ± 0.05 V from that of the stack with no layer, for an unknown cause. So the zero of these shifts is unsure by about that much, and those from the blank were mostly more negative than the measured ones. This layer's mean shift is negative from the blank and positive from the stack with no layer, so the calculation doesn't show which way it moves a threshold.", "threshold_shift_of_all_cells_V": {"mean": -0.26, "standard_error": 0.074, "cells": 127, "mean_from_the_stack_with_no_layer": 0.009}, "r2SCAN": {"vacuum_step_hafnia_less_silica_eV": -0.369, "slab_gap_eV": 3.819, "highest_filled_state_shares": {"O": 0.95, "Si": 0.0, "Hf": 0.05, "Ta": 0.0, "Pr": 0.0}, "lowest_empty_state_shares": {"O": 0.37, "Si": 0.01, "Hf": 0.08, "Ta": 0.52, "Pr": 0.03}, "threshold_shift_V": -1.253, "largest_force_left_eV_per_angstrom": 0.104, "dopants": {"Pr": {"effective_coordination_number": 6.01, "oxygen_bond_angstrom": 2.427, "share_of_its_oxygens_on_Si": 0.27, "share_of_its_oxygens_on_Hf": 0.55}, "Ta": {"effective_coordination_number": 4.99, "oxygen_bond_angstrom": 1.944, "share_of_its_oxygens_on_Si": 0.11, "share_of_its_oxygens_on_Hf": 0.78}}, "Si_O_Si_bridges": 46, "oxygens_on_one_Si": 4, "O_O_bonds": 0}, "structure_from_the_learned_potentials": {"cell_angstrom": [10.5, 10.5, 30.0], "elements": "O Si O Si O O O Si Si Si Si O O O O O O O Si O O O O O O O O Si Si O O O Si Si Si Si O O O O O Si O Si Si O O Si O O O Si Si Si O O Si O O O O O O O O O O Si Si O O Si O O O O Hf O Hf O Hf O O O O O O O Hf O O O O Hf O Hf Hf Hf Hf Hf O O O O O O O O Hf Hf O O O O O O O O Hf Hf O O Hf O Hf O O Hf O Hf O Hf O O Hf O Hf O Hf Hf O Hf O O Ta O O O O O O Ta O O Ta O O O O O Pr Pr Ta O Ta O O Ta O O", "tags": "11100011011101111000110011011101001011001111000111100000000100000100000112211211111112122112122122112222121111211122211212222222211211212212112211111111111111111111111111", "positions_angstrom": [[8.162, 5.22, 12.208], [2.602, 2.636, 13.509], [6.131, 2.566, 9.621], [8.991, 2.382, 6.535], [5.299, 9.043, 7.434], [9.316, 6.219, 5.449], [1.526, 1.504, 12.963], [7.873, 1.018, 11.961], [4.609, 7.704, 8.017], [1.971, 4.921, 11.493], [5.399, 2.35, 11.057], [1.888, 0.331, 10.621], [9.418, 9.768, 7.796], [0.641, 9.486, 12.448], [7.092, 5.294, 9.879], [2.91, 6.345, 11.514], [4.334, 5.156, 9.714], [3.86, 3.095, 8.322], [1.38, 1.75, 6.894], [6.755, 5.609, 5.441], [2.708, 3.876, 12.433], [4.512, 7.699, 9.661], [10.026, 8.776, 5.448], [5.055, 3.831, 6.182], [5.883, 3.726, 11.814], [4.041, 1.852, 13.559], [8.08, 2.36, 7.889], [4.362, 6.449, 10.687], [9.552, 5.927, 11.654], [0.506, 5.314, 12.078], [10.437, 7.407, 7.646], [6.182, 1.086, 11.857], [5.292, 5.45, 6.115], [2.692, 6.386, 6.466], [2.85, 1.135, 9.612], [8.342, 5.941, 9.075], [5.602, 6.297, 11.724], [9.626, 5.717, 10.033], [0.071, 2.704, 6.807], [8.96, 0.892, 5.83], [1.943, 4.34, 9.967], [1.839, 0.108, 12.211], [8.332, 1.481, 10.443], [9.78, 9.008, 11.655], [9.948, 10.167, 6.298], [8.339, 5.241, 7.634], [8.464, 3.611, 5.616], [7.368, 1.658, 9.134], [9.403, 7.488, 12.066], [3.176, 9.896, 12.791], [1.987, 3.332, 14.811], [4.161, 2.634, 6.8], [5.199, 0.071, 7.949], [8.218, 5.172, 6.015], [0.951, 0.298, 6.296], [2.693, 2.35, 6.128], [10.4, 7.28, 6.016], [2.547, 5.174, 7.559], [3.906, 0.121, 8.927], [10.168, 8.896, 10.075], [8.208, 7.57, 8.915], [5.4, 6.366, 7.482], [3.919, 6.022, 5.432], [6.625, 0.3, 8.656], [1.715, 1.569, 8.457], [3.83, 2.014, 10.689], [4.995, 1.237, 6.823], [9.597, 8.398, 8.646], [3.162, 4.442, 8.887], [3.12, 7.67, 7.36], [1.366, 6.71, 5.614], [6.702, 5.088, 11.444], [3.907, 0.498, 15.717], [1.723, 9.707, 24.564], [1.724, 6.209, 24.568], [7.946, 3.592, 17.026], [6.049, 4.305, 16.813], [1.721, 2.706, 24.565], [3.615, 8.209, 20.469], [8.559, 2.72, 19.415], [4.047, 4.452, 20.324], [2.723, 6.253, 20.568], [0.245, 2.576, 20.964], [6.247, 6.244, 17.231], [6.554, 10.399, 14.469], [4.128, 4.459, 22.555], [1.04, 0.234, 18.45], [9.378, 4.464, 22.554], [2.874, 7.958, 24.14], [5.235, 2.874, 20.983], [10.43, 7.714, 18.625], [9.381, 7.957, 22.555], [0.817, 5.9, 16.967], [2.87, 0.957, 24.137], [6.649, 0.96, 22.751], [7.901, 9.621, 16.012], [0.288, 9.707, 23.035], [5.539, 6.208, 23.039], [2.349, 4.497, 16.406], [9.497, 8.007, 20.433], [9.374, 0.963, 22.552], [1.403, 4.459, 22.75], [9.414, 9.711, 24.503], [9.412, 2.711, 24.504], [5.289, 6.088, 20.909], [9.416, 6.209, 24.51], [6.48, 1.063, 19.514], [8.311, 1.373, 16.02], [1.3, 0.945, 20.301], [4.487, 1.081, 20.453], [6.653, 4.46, 22.749], [6.2, 9.237, 17.015], [3.219, 6.08, 15.498], [7.634, 8.209, 19.709], [4.124, 0.958, 22.554], [6.975, 6.208, 24.568], [4.165, 9.71, 24.512], [2.124, 8.823, 16.151], [9.731, 6.295, 15.692], [8.12, 0.959, 24.136], [0.039, 9.671, 20.862], [4.165, 6.206, 24.508], [8.124, 7.958, 24.139], [1.408, 7.958, 22.749], [2.87, 4.456, 24.139], [6.972, 2.711, 24.566], [6.655, 7.957, 22.75], [5.535, 2.71, 23.038], [6.974, 9.707, 24.565], [6.407, 9.616, 18.992], [2.394, 7.982, 18.69], [5.536, 9.708, 23.04], [2.288, 2.506, 17.384], [5.31, 9.652, 20.875], [0.285, 2.709, 23.036], [2.901, 5.092, 18.424], [8.122, 4.459, 24.138], [1.399, 0.958, 22.748], [9.5, 4.177, 20.38], [0.287, 6.21, 23.039], [9.976, 9.476, 16.405], [6.487, 6.315, 19.286], [4.13, 7.964, 22.558], [4.162, 2.708, 24.507], [8.201, 2.965, 14.906], [2.785, 10.063, 20.66], [2.866, 2.309, 20.18], [4.203, 0.462, 18.484], [5.051, 7.941, 19.05], [8.333, 2.002, 13.182], [5.882, 2.191, 17.348], [3.915, 1.746, 17.105], [5.519, 4.495, 18.908], [6.569, 3.753, 14.837], [7.659, 1.828, 18.07], [8.294, 7.676, 15.696], [0.146, 6.351, 20.85], [4.466, 8.688, 14.542], [9.361, 4.434, 14.939], [0.394, 4.555, 19.083], [4.269, 7.796, 16.779], [2.357, 7.661, 13.905], [4.727, 10.493, 14.087], [8.566, 10.026, 12.07], [0.894, 9.128, 17.51], [8.218, 5.671, 19.94], [8.133, 10.443, 18.032], [1.377, 6.161, 19.085], [4.23, 3.634, 16.36], [0.334, 6.963, 14.353]]}, "structure_after_r2SCAN": {"cell_angstrom": [10.5, 10.5, 30.0], "elements": "O Si O Si O O O Si Si Si Si O O O O O O O Si O O O O O O O O Si Si O O O Si Si Si Si O O O O O Si O Si Si O O Si O O O Si Si Si O O Si O O O O O O O O O O Si Si O O Si O O O O Hf O Hf O Hf O O O O O O O Hf O O O O Hf O Hf Hf Hf Hf Hf O O O O O O O O Hf Hf O O O O O O O O Hf Hf O O Hf O Hf O O Hf O Hf O Hf O O Hf O Hf O Hf Hf O Hf O O Ta O O O O O O Ta O O Ta O O O O O Pr Pr Ta O Ta O O Ta O O", "tags": "11100011011101111000110011011101001011001111000111100000000100000100000112211211111112122112122122112222121111211122211212222222211211212212112211111111111111111111111111", "positions_angstrom": [[8.146, 5.14, 12.188], [2.416, 2.508, 13.462], [6.086, 2.574, 9.564], [8.991, 2.382, 6.535], [5.299, 9.043, 7.434], [9.316, 6.219, 5.449], [1.369, 1.411, 12.807], [7.775, 0.99, 11.939], [4.609, 7.704, 8.017], [1.964, 4.883, 11.494], [5.356, 2.34, 11.0], [1.866, 0.203, 10.554], [9.418, 9.768, 7.796], [0.495, 9.411, 12.434], [7.08, 5.3, 9.863], [2.915, 6.294, 11.541], [4.328, 5.16, 9.71], [3.86, 3.095, 8.322], [1.38, 1.75, 6.894], [6.755, 5.609, 5.441], [2.628, 3.79, 12.435], [4.493, 7.69, 9.661], [10.026, 8.776, 5.448], [5.055, 3.831, 6.182], [5.83, 3.716, 11.764], [3.816, 1.671, 13.595], [8.08, 2.36, 7.889], [4.354, 6.44, 10.698], [9.519, 5.887, 11.653], [0.514, 5.358, 12.07], [10.437, 7.407, 7.646], [6.116, 1.072, 11.754], [5.292, 5.45, 6.115], [2.692, 6.386, 6.466], [2.822, 1.094, 9.615], [8.342, 5.941, 9.075], [5.611, 6.292, 11.709], [9.62, 5.677, 10.026], [0.071, 2.704, 6.807], [8.96, 0.892, 5.83], [1.937, 4.336, 9.958], [1.714, -0.011, 12.14], [8.3, 1.524, 10.455], [9.648, 8.968, 11.615], [9.948, 10.167, 6.298], [8.339, 5.241, 7.634], [8.464, 3.611, 5.616], [7.35, 1.672, 9.134], [9.264, 7.45, 11.987], [2.998, 9.713, 12.747], [1.667, 3.157, 14.713], [4.161, 2.634, 6.8], [5.199, 0.071, 7.949], [8.218, 5.172, 6.015], [0.951, 0.298, 6.296], [2.693, 2.35, 6.128], [10.4, 7.28, 6.016], [2.547, 5.174, 7.559], [3.906, 0.121, 8.927], [10.156, 8.885, 10.068], [8.208, 7.57, 8.915], [5.4, 6.366, 7.482], [3.919, 6.022, 5.432], [6.625, 0.3, 8.656], [1.715, 1.569, 8.457], [3.773, 2.007, 10.667], [4.995, 1.237, 6.823], [9.597, 8.398, 8.646], [3.162, 4.442, 8.887], [3.12, 7.67, 7.36], [1.366, 6.71, 5.614], [6.684, 5.064, 11.424], [3.47, 0.271, 15.722], [1.255, 9.37, 24.528], [1.256, 5.872, 24.532], [7.542, 3.305, 17.036], [5.647, 4.012, 16.774], [1.253, 2.37, 24.529], [3.193, 7.886, 20.442], [8.118, 2.424, 19.403], [3.631, 4.143, 20.278], [2.283, 5.948, 20.538], [-0.194, 2.261, 20.919], [5.823, 5.947, 17.206], [6.224, 10.18, 14.45], [3.66, 4.122, 22.519], [0.628, -0.094, 18.405], [8.91, 4.128, 22.518], [2.406, 7.621, 24.104], [4.769, 2.548, 20.936], [10.031, 7.391, 18.64], [8.913, 7.62, 22.519], [0.481, 5.726, 16.947], [2.402, 0.62, 24.101], [6.181, 0.623, 22.715], [7.493, 9.336, 16.005], [-0.18, 9.37, 22.999], [5.071, 5.872, 23.003], [1.956, 4.262, 16.362], [9.04, 7.645, 20.41], [8.907, 0.627, 22.516], [0.935, 4.122, 22.714], [8.946, 9.374, 24.467], [8.944, 2.374, 24.469], [4.855, 5.767, 20.874], [8.948, 5.872, 24.474], [6.051, 0.748, 19.492], [7.959, 1.098, 16.072], [0.837, 0.596, 20.277], [4.033, 0.748, 20.419], [6.185, 4.123, 22.713], [5.78, 8.954, 16.976], [2.84, 5.84, 15.436], [7.195, 7.892, 19.686], [3.656, 0.622, 22.519], [6.507, 5.872, 24.532], [3.697, 9.373, 24.476], [1.75, 8.55, 16.099], [9.354, 6.172, 15.697], [7.652, 0.622, 24.1], [-0.424, 9.32, 20.826], [3.697, 5.869, 24.472], [7.656, 7.621, 24.103], [0.94, 7.621, 22.713], [2.403, 4.12, 24.103], [6.504, 2.374, 24.53], [6.187, 7.62, 22.715], [5.067, 2.373, 23.002], [6.506, 9.37, 24.529], [5.982, 9.308, 18.958], [1.998, 7.665, 18.628], [5.068, 9.371, 23.004], [1.832, 2.243, 17.288], [4.863, 9.322, 20.84], [-0.183, 2.372, 23.0], [2.489, 4.769, 18.4], [7.654, 4.122, 24.102], [0.931, 0.621, 22.712], [9.099, 3.871, 20.334], [-0.181, 5.873, 23.003], [9.568, 9.009, 16.438], [6.062, 6.006, 19.264], [3.662, 7.627, 22.522], [3.694, 2.371, 24.471], [7.924, 2.763, 15.011], [2.334, 9.72, 20.627], [2.407, 1.948, 20.099], [3.78, 0.144, 18.447], [4.636, 7.622, 19.024], [8.184, 1.865, 13.241], [5.466, 1.912, 17.33], [3.479, 1.494, 17.121], [5.102, 4.189, 18.87], [6.275, 3.504, 14.821], [7.235, 1.511, 18.065], [7.793, 7.411, 15.592], [-0.285, 5.986, 20.814], [4.108, 8.464, 14.604], [9.06, 4.251, 15.064], [-0.055, 4.245, 18.974], [3.878, 7.497, 16.78], [2.014, 7.477, 13.921], [4.389, 10.267, 14.155], [8.423, 9.972, 11.977], [0.543, 8.778, 17.509], [7.816, 5.391, 19.899], [7.719, 10.114, 18.029], [0.942, 5.839, 19.065], [3.819, 3.371, 16.338], [-0.085, 6.778, 14.314]]}, "notes_on_the_results": {"known_limit": "Where our DFT code holds a lanthanide's 4f shell in the core, it uses pslibrary's PAW files with an added f projector. That projector was set by agreement with VASP, so a repeat in VASP isn't wholly independent. "}, "run_times": ["melt and quench of 2 cells with the learned potential PET-MAD, 64 runs (170 atoms): 3,091 to 5,997 s each on 4 vCPUs (AMD EPYC, Intel Xeon).", "r²SCAN relaxation in our DFT code, 128 runs (170 atoms): 136 to 836 s each on 16 vCPUs (AMD EPYC, Intel Xeon).", "HSE06 single point in our DFT code, 4 runs (170 atoms): 491 to 578 s each on 16 vCPUs (AMD EPYC)."]}